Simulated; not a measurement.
{"formula": "Hf2Pd9Cu", "space_group": "P4/mmm", "property": "relaxed structure and formation energy", "method": {"name": "r²SCAN", "program": "dft", "known_error": "On alloys and other crystals with few anions or none in our tests, it missed measured formation enthalpies by 0.05 eV per atom and volumes by 1.5% on average. Its competing phases and elements may have used any of our builds. Put on one zero, their energies agreed within 0.13 meV per atom in nine of ten, but about one magnetic run in fifty ended in another state."}, "notes": ["A learned potential took the relaxation's first steps, and DFT finished it. No distortion of lower symmetry was looked for, except any that an order of spins or orbitals brings, so the crystal may be unstable against one.", "The values with spin–orbit coupling rest on a further run, with no atom moved. All the others leave it out.", "The hull is built from a list of measured and predicted phases of these elements, in the same method. Most of those were relaxed by a learned potential and then loosely by DFT, which in a few left the potential's cell as it was.", "In our tests the cohesive energies of 22 transition metals missed by 0.4 eV per atom on average, and a compound carries its elements' errors in proportion.", "The states at the Fermi level are averaged over about 0.1 eV.", "A label such as Pd1 counts that element's sites, in the structure's order.", "The formation energy is relative to hcp Hf, fcc Pd (ferromagnetic in r²SCAN, unlike the real metal; the moments lower that metal by about 10 meV per Pd atom) and fcc Cu.", "Our list of phases has no other structure of this formula, so none was compared."], "structure": {"cell": {"a": 3.956, "c": 11.74}, "sites": [["Hf", "2g", 0, 0, 0.3252], ["Pd", "1c", 0.5, 0.5, 0], ["Pd", "2e", 0, 0.5, 0.5], ["Pd", "2h", 0.5, 0.5, 0.3325], ["Pd", "4i", 0, 0.5, 0.1632], ["Cu", "1a", 0, 0, 0]], "relaxed_in": "r²SCAN", "before_relaxation": {"source": "a calculated one from the Alexandria database", "space_group": "P4/mmm", "cell": {"a": 3.998, "c": 11.822}, "sites": [["Hf", "2g", 0, 0, 0.3251], ["Pd", "1c", 0.5, 0.5, 0], ["Pd", "2e", 0, 0.5, 0.5], ["Pd", "2h", 0.5, 0.5, 0.3327], ["Pd", "4i", 0, 0.5, 0.1637], ["Cu", "1a", 0, 0, 0]]}}, "values": {"formation_energy_eV_per_atom": -0.622, "energy_above_hull_meV_per_atom": 16, "cohesive_energy_eV_per_atom": 5.08, "band_gap_eV": 0.0, "states_at_fermi_level_per_eV_per_atom": 0.5, "unenhanced_sommerfeld_coefficient_mJ_per_K2_per_mol_of_atoms": 1.17, "density_g_per_cm3": 12.46, "volume_Å3_per_atom": 15.31, "magnetic_order": "none", "formation_energy_with_spin_orbit_eV_per_atom": -0.62, "band_gap_with_spin_orbit_eV": 0.0, "states_at_fermi_level_with_spin_orbit_per_eV_per_atom": 0.5, "dimensions_of_bonding": 3, "is_polar": false, "nearest_neighbours_Å": {"Hf–Pd": 2.74, "Pd–Cu": 2.75, "Pd–Pd": 2.75}, "neighbours": {"Hf": "12 Pd (4 at 2.74, 4 at 2.80 and 4 at 2.85 Å) [cuboctahedron]", "Pd1": "8 Pd at 2.75 Å and 4 Cu at 2.80 Å [cuboctahedron]", "Pd2": "8 Pd (4 at 2.79 and 4 at 2.80 Å) and 4 Hf at 2.85 Å [cuboctahedron]", "Pd3": "8 Pd (4 at 2.79 and 4 at 2.80 Å) and 4 Hf at 2.80 Å [cuboctahedron]", "Pd4": "2 Hf at 2.74 Å, 8 Pd (2 at 2.75 and 6 at 2.80 Å) and 2 Cu at 2.75 Å [cuboctahedron]", "Cu": "12 Pd (8 at 2.75 and 4 at 2.80 Å) [cuboctahedron]"}, "shortest_distances_of_other_pairs_Å": {"Hf–Cu": 3.82, "Hf–Hf": 3.96, "Cu–Cu": 3.96}, "lowest_mixture_of_other_formulas": [{"formula": "HfPd5", "space_group": "Cmmm", "share_of_atoms": 0.5, "formation_energy_eV_per_atom": -0.64, "structure_is_from": "the Materials Project"}, {"formula": "HfPd5Cu2", "space_group": "I4/mmm", "share_of_atoms": 0.333, "formation_energy_eV_per_atom": -0.514, "structure_is_by_analogy": true}, {"formula": "HfPd3", "space_group": "P6_3/mmc", "share_of_atoms": 0.167, "formation_energy_eV_per_atom": -0.881, "structure_is_from": "the Materials Project"}], "energy_above_that_mixture_meV_per_atom": 16}, "notes_on_the_results": {"notes": ["The relaxed crystal is itself among the listed phases, one from Alexandria.", "No lower state came from starting with parallel or opposed spins."]}, "run_times": {"relaxation_and_ground_state": ["The learned potential PET-MAD, first guess at the structure, which DFT may not use (12 atoms): 15 s on 4 vCPUs (AMD EPYC).", "r²SCAN single point, 9 runs (12 atoms): from 11 s (243 k-points, light settings) to 28 s (243 k-points, spin-polarised, light settings) on 4 vCPUs (AMD EPYC), summing to 2.8 min.", "r²SCAN single point, 3 runs (24 atoms, spin-polarised, light settings): from 17 s (100 k-points) to 29 s (128 k-points) on 16 vCPUs (AMD EPYC), summing to 63 s.", "r²SCAN relaxation (12 atoms, 196 k-points, 5 steps): 9 s on 16 vCPUs (AMD EPYC).", "r²SCAN single point with band energies (12 atoms, 256 k-points, bands at 126 k-points): 11 s on 16 vCPUs (AMD EPYC).", "r²SCAN single point with density of states (12 atoms, 128 k-points, 1,024-point k-mesh for the density of states): 12 s on 16 vCPUs (AMD EPYC).", "r²SCAN+SOC single point with density of states (12 atoms, 128 k-points, 1,024-point k-mesh for the density of states): 43 s on 16 vCPUs (AMD EPYC).", "Together these used 49 vCPU-minutes."]}}